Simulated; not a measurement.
{"formula": "Hf3MnRu2", "space_group": "P4/mmm", "property": "magnetic ordering temperature, exchange couplings and magnons", "method": {"name": "r²SCAN linear response, with a classical Monte Carlo", "program": "The DFT code and UppASD 6.0.2"}, "notes": ["The spins are turned slightly, with all the electrons free to relax, and the energy is mapped on E = −Σ J e·e over pairs of unit vectors, so a positive J favours parallel spins.", "The Curie–Weiss temperature is much rougher than an ordering temperature, and can have the wrong sign where couplings compete.", "A coupling's neighbours are the number of such pairs that an atom of its first site has, on average.", "An element's sites are numbered as they come in the structure.", "The values leave out spin–orbit coupling.", "The remaining notes are on the crystal's structure and ground state.", "r²SCAN can give a metal moments that are too large, or that the real one lacks, and can choose the wrong order."], "caution": "Some of these results are doubtful; see the notes after them.", "values": {"neel_temperature_K": 1090, "mean_field_temperature_K": 1490, "curie_weiss_temperature_K": 1290, "model_keeps_the_order": true, "magnon_bandwidth_meV": 812, "fastest_magnon_speed_km_per_s": 64, "slowest_magnon_speed_km_per_s": 51, "mean_spins_with_what_they_induce_μB": {"Mn": 1.48}, "chief_couplings": [{"pair": "Mn–Mn", "distance_Å": 3.22, "neighbours": 4, "spins": "parallel", "J_meV": 67.5}, {"pair": "Mn–Mn", "distance_Å": 4.56, "neighbours": 4, "spins": "parallel", "J_meV": 2.1}, {"pair": "Mn–Mn", "distance_Å": 6.44, "neighbours": 4, "spins": "parallel", "J_meV": 16.2}, {"pair": "Mn–Mn", "distance_Å": 7.21, "neighbours": 8, "spins": "parallel", "J_meV": 1.3}, {"pair": "Mn–Mn", "distance_Å": 9.75, "neighbours": 2, "spins": "opposed", "J_meV": -4.5}]}, "structure": {"cell": {"a": 3.222, "c": 9.752}, "sites": [["Hf", "1a", 0, 0, 0], ["Hf", "2g", 0, 0, 0.331], ["Mn", "1d", 0.5, 0.5, 0.5], ["Ru", "2h", 0.5, 0.5, 0.1651]], "relaxed_in": "r²SCAN", "starting_structure": "a calculated one from the Alexandria database"}, "ground_state": {"method": "r²SCAN", "program": "dft", "energy_above_hull_meV_per_atom": 49, "magnetic_order": "antiferromagnetic"}, "notes_on_the_results": {"notes": ["In this calculation it is a metal. The moment on Hf2 (0.42 μB) counts as induced, and not as a spin. Induced moments are by Hirshfeld's partitioning.", "All of one atom's couplings add up to: Mn +385 meV. In such a sum each counts as positive where it favours this order. The model fades them out between 12 and 24 Å, and each sum is of the faded ones, though the chief couplings are given whole. In the model, parallel spins lie 26 meV per spin above this order, with the structure held.", "In the model this order is stable against every small turn, so no spiral, canting or other order lies lower.", "The magnons are from linear spin-wave theory without anisotropy. The higher magnons would be broadened by the electrons' spin flips.", "The response is on a k-mesh of 675 points, with a smearing of 0.1 eV.", "A metal's distant couplings converge slowly. In our test on 142 metals of up to 16 atoms, by the force theorem, a k-mesh 1.5 times as fine, with the couplings faded out by 36 Å, changed the mean-field temperature by a median 1%. It changed those stiffnesses and magnon speeds that we would give as values by a median 3%, and one in ten by over 14%, and it reversed the order's stability against small turns in 9 of the metals."]}, "run_times": {"this_property": ["r²SCAN single point (12 atoms, 72 k-points, spin-polarised, light settings): 16 s on 4 vCPUs (AMD EPYC).", "r²SCAN single point with exchange couplings (12 atoms, 675 k-points, spin-polarised): 8.1 min on 16 vCPUs (Intel Xeon).", "UppASD, classical Heisenberg Monte Carlo temperature scan with the model's ground state and spin waves (2 spins and 588 couplings per cell, supercells of some thousands of spins): 7.1 min on 2 vCPUs (AMD EPYC).", "Together these used 2.4 vCPU-hours."]}}